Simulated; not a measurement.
{"formula": "CsSrCuBr4", "space_group": "P2_1/m", "property": "effective masses", "method": {"name": "r²SCAN+rVV10 without spin–orbit coupling or phonons, as the bare bands' conductivity masses, averaged over each edge's carriers at 300 K", "program": "The DFT code and BoltzTraP2 26.3.1", "known_error": "We have no test on bands as narrow as its holes', whose masses depend strongly on the functional, and whose real carriers often hop as small polarons, while in our tests the electrons' masses of 12 semiconductors were 8% off HSE06's."}, "notes": ["A carrier's mass is the harmonic mean over directions.", "The distance to the next band is the least at one k-point, among the states within 0.1 eV of the edge.", "Coordinates of k are in the reciprocal axes of the conventional cell.", "The remaining notes are on the crystal's structure and ground state.", "r²SCAN binds monovalent Cu in halides too weakly against divalent Cu and the metal, by 0.3 to 0.5 eV for each Cu atom in our tests against measurement. So it makes the real CuCl, CuBr and CuI unstable, and halides with less Cu too stable.", "r²SCAN+rVV10 puts Cu's and Ag's filled d levels too high, so such a compound's gap is typically 1 to 2 eV too narrow, and can close."], "structure": {"cell": {"a": 6.689, "b": 7.351, "c": 9.829, "beta": 111.9}, "sites": [["Cs", "2e", 0.2447, 0.25, 0.0592], ["Sr", "2e", 0.2287, 0.25, 0.5541], ["Cu", "2e", 0.793, 0.25, 0.6844], ["Br", "2e", 0.5724, 0.25, 0.4259], ["Br", "2e", 0.6148, 0.25, 0.8554], ["Br", "4f", 0.0373, 0.5107, 0.7186]], "relaxed_in": "r²SCAN+rVV10", "starting_structure": "a calculated one from the Alexandria database"}, "values": {"electron_mass_mₑ": 0.35, "electron_masses_by_direction_mₑ": {"along c": 0.33, "along b": 0.35, "normal to the bc plane": 0.38}, "electron_density_of_states_mass_mₑ": 0.35, "effective_density_of_conduction_states_at_300_K_per_cm3": 5.1e+18, "conduction_bottom_at": "Γ", "distance_to_the_next_conduction_band_eV": 1.17, "hole_mass_mₑ": 3.4, "hole_masses_by_direction_mₑ": {"along b": 1.3, "at 5° from a": 13, "at 5° from the normal to the ab plane": 46}, "hole_density_of_states_mass_mₑ": 5.1, "effective_density_of_valence_states_at_300_K_per_cm3": 2.9e+20, "valence_top_at": "zone-boundary point k = (0.5, 0, 0)", "distance_to_the_next_valence_band_eV": 0.0}, "ground_state": {"method": "r²SCAN+rVV10", "program": "dft", "energy_above_hull_meV_per_atom": 15, "magnetic_order": "none"}, "run_times": {"this_property": ["r²SCAN+rVV10 single point with band energies, 6 runs (14 atoms, 24 k-points): from 6 s (bands at 53 k-points) to 35 s (bands at 320 k-points) on 16 vCPUs, summing to 1.9 min.", "BoltzTraP2, band interpolation and Boltzmann transport (14 atoms, 7 bands, 520 irreducible k-points): 14 s on 4 vCPUs (AMD EPYC).", "Together these used 32 vCPU-minutes."]}}